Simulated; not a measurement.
{"formula": "TlHgGaF6", "space_group": "P312", "property": "point defect", "of": {"defect": "Si on Ga's site"}, "method": {"name": "r²SCAN supercell at one k-point, searched from several starting structures in PBEsol, corrected for its size, and set against HSE06's band edges", "program": "VASP 6.6.1, with our DFT code for the band edges and the permittivity, and pydefect 0.10.1 for the correction"}, "notes": ["Charges from +1 to −1 were calculated, in a supercell of 54 atoms whose images lie 9.9 Å apart. There, at one mean-value k-point, away from Γ, VASP relaxed nine defect structures with PBEsol, and then, with r²SCAN, the best at each charge that the defect held. A relaxation stops, often at its first step in the second functional, once it is predicted to gain under 4 meV more in the first or 8 meV in the second, and that gain is counted. One that runs out of steps may have up to 50 meV left. The size correction (after Kumagai and Oba) uses a static permittivity of 8.3 to 15.1 by axis.", "The band edges are HSE06's, by our DFT code, 3.9 eV apart. Aligned by the mean electrostatic potential, HSE06's valence-band top lies 0.43 eV below r²SCAN's, and its conduction-band bottom 0.48 eV above r²SCAN's, whose gap is 2.99 eV with the supercell's settings. These values leave out spin–orbit coupling, which narrows the ground state's gap by 0.03 eV. Unless it is said below, a deep level stays put while those edges move, so its depth changes by that edge's shift.", "Only the nearest neighbours are listed, so longer bonds may be left out.", "The remaining notes are on the crystal's structure and ground state.", "Without spin–orbit coupling, the gap in r²SCAN of a halide of Tl or Pb is typically about 10% too narrow."], "caution": "Some of these results are doubtful; see the notes after them.", "values": {"stable_charges": null, "transition_levels": null, "formation_energy_with_fermi_level_at_valence_band_top_eV": null, "formation_energy_with_fermi_level_in_mid_gap_eV": null}, "structure": {"cell": {"a": 5.726, "c": 5.65}, "sites": [["Tl", "1a", 0, 0, 0], ["Hg", "1d", "1/3", "2/3", 0.5], ["Ga", "1f", "2/3", "1/3", 0.5], ["F", "6l", 0.4016, 0.0525, 0.6914]], "relaxed_in": "r²SCAN", "starting_structure": "a calculated one from the Alexandria database"}, "ground_state": {"method": "r²SCAN", "program": "our DFT code", "energy_above_hull_meV_per_atom": 36, "magnetic_order": "none"}, "notes_on_the_results": {"notes": ["The defect's levels aren't settled, since at a charge of 0 and −1 the whole cell rearranged. Started from the same rearrangement, the perfect supercell gains nothing that matters in PBEsol, so the rearrangement is the defect's own, and reaches too far for this cell.", "The study goes on without counting those runs of the defect, so none of the numbers below is settled. That leaves no calculated state at a charge of −1, though one there may be stable. It may lie far lower, so any formation energy below may be far too high, and any charge beyond those that were calculated is a guess. As the Fermi level rises through the gap, the defect's charge goes from +1 to 0. (+1/0) lies 1.91 eV above the valence-band top and 1.98 eV below the conduction-band bottom: its electron traps itself on a single Hg (one with 6 F neighbours). That comes from the closed shell's own orbital, counted from the band edge, which avoids the self-interaction that spreads such a carrier. This level moves with that edge, so HSE06's shift is no part of its depth.", "At a charge of +1, it has 6 F at 1.70 Å, where Ga had 6 F at 1.90 Å. At a charge of 0 the defect has the trapped electron. 58% of its orbital is on one Hg, with 16% in all on two F nearby. The Hg's 6 bonds to F, of 2.26 to 2.43 Å, lengthen by between 0.13 and 0.50 Å.", "Formation energy, not settled: 0.64 eV with the Fermi level in mid-gap (−1.27 eV at the valence-band top and 0.64 eV at the conduction-band bottom), under the conditions of growth that favour the defect most, with chemical potentials, counted from the elements at 0 K, of −8.93 eV for Si and −5.23 eV for Ga, in equilibrium with solid HgF₂ from the Materials Project, solid TlGaF₄ (structure by analogy), solid GaF₃ from the Materials Project, solid HgF from the Materials Project and solid Tl₂SiF₆ from the Materials Project. Where the energy is below zero, the defect would form until it had moved the Fermi level. These energies put the crystal 36 meV per atom above its competing phases of other formulas, so it is taken as level with them, which narrows the chemical potentials' range or fixes them.", "At a charge of 0 the defect can capture a hole from the valence-band top, which frees 1.91 eV. Its luminescence isn't settled, since its levels aren't, so these numbers are only for information. The atoms then move, by 11.7 amu^½ Å in mass-weighted distance, and give 1.69 eV to phonons, so the emission peaks at 0.22 eV. Of that relaxation, 0.51 eV is the correction for the cell's size, mostly for the ions' polarisation beyond it. The motion and its forces are only those within the cell. By the forces that set off that motion, the phonons' mean energy is 30 meV, and so the Huang–Rhys factor is 56. That makes the band 0.53 eV wide at half its height in the cold, and 0.73 eV at 300 K. The two states' parabolas cross 0.01 eV up, which is the classical barrier to capture without light. Any error in HSE06's gap passes into these energies.", "At a charge of −1 at least one starting structure didn't settle, or rearranged the whole cell, and is left out.", "These further numbers aren't settled. States at a charge of 0 and −1 aren't counted, since the whole cell rearranged. If they are counted, then by r²SCAN's own states, at +1, 0 and −1, without the trapped one, (+1/−1) lies 1.87 eV below the conduction-band bottom, and the uncounted state at a charge of 0 misses being stable by 0.60 eV."], "on_the_method": {"known_error": "Twenty donors' levels were 0.15 eV from measured ones on average, but the seven deeper than 0.1 eV were 0.4 off and the worst 1.4; formation energies were 0.5 eV off for Schottky and Frenkel pairs, nearly all in halides, and a like calculation of neutral oxygen vacancies was 0.8 eV off."}}, "run_times": {"this_property": ["Our DFT code, r²SCAN single point (9 atoms, 7×7×7 k-mesh): 8 s on 4 vCPUs (AMD EPYC).", "Our DFT code, HSE06 single point with band energies (9 atoms, 4×4×4 k-mesh, bands at 1 k-point): 15 s on 16 vCPUs (AMD EPYC).", "Our DFT code, r²SCAN single point with band energies (9 atoms, 5×5×5 k-mesh, bands at 4 k-points): 5 s on 4 vCPUs (AMD EPYC).", "Our DFT code, r²SCAN DFPT Γ-point phonons, permittivity and Born charges with their ground state (9 atoms, 4×4×4 k-mesh, further k-points of its own for the field's response): 11 s on 16 vCPUs (AMD EPYC).", "pydefect, finite-size charge corrections, 14 runs: 1 to 5 s each on 4 vCPUs (AMD EPYC), summing to 38 s.", "Its runs, timed or not, include those on the perfect crystal, and any on an element, but not those behind its hull of competing phases."]}}